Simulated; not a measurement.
{"formula": "SiO2", "space_group": "Pmmn", "property": "spin–orbit splittings at the band edges", "method": {"name": "r²SCAN with spin–orbit coupling", "program": "dft", "known_error": "In our tests on 11 semiconductors with no atom heavier than tellurium, r²SCAN's split-off energies were typically 5% under the measured ones (in Carrier and Wei, arXiv:cond-mat/0403409), while its gaps are usually too narrow, and its spin splittings have had only one test against measurement (Sakano et al., arXiv:1205.3005)."}, "notes": ["The bands, and so the gap, were made self-consistent with spin–orbit coupling, with no atom moved.", "The crystal has an inversion, which with time reversal keeps every level twofold, so no band's spins are split.", "The remaining notes are on the crystal's structure and ground state.", "The gap in r²SCAN is typically 20 to 30% too narrow, by our tests."], "caution": "The crystal's structure or ground state is in some doubt; see the notes after the results.", "values": {"r²SCAN_gap_without_the_coupling_eV": 6.2, "r²SCAN_gap_with_the_coupling_eV": 6.2, "valence_top_at": "Γ", "conduction_bottom_at": "Γ", "valence_spin_splitting_meV": 0, "valence_spin_splitting_coefficient_α_eV_Å": 0, "conduction_spin_splitting_meV": 0, "conduction_spin_splitting_coefficient_α_eV_Å": 0}, "measured": ["Measured on SiO2 (hexagonal, P3121): band gap 8.9 eV (direct).", "Measured on SiO2 (amorphous, fused silica): band gap 9.0 eV (298 K).", "Measured on SiO2 (phase not stated): band gap 8.8 eV."], "structure": {"origin_choice": 2, "cell": {"a": 5.235, "b": 21.942, "c": 11.331}, "sites": [["Si", "2a", 0.25, 0.25, 0.3032], ["Si", "2b", 0.25, 0.75, 0.5331], ["Si", "4e", 0.25, 0.0421, 0.9899], ["Si", "4e", 0.25, 0.0773, 0.7242], ["Si", "4e", 0.25, 0.1173, 0.2262], ["Si", "4e", 0.25, 0.5633, 0.6485], ["Si", "4e", 0.25, 0.6221, 0.4011], ["O", "4c", 0, 0, 0], ["O", "4e", 0.25, 0.0084, 0.6753], ["O", "4e", 0.25, 0.0777, 0.8661], ["O", "4e", 0.25, 0.0918, 0.0937], ["O", "4e", 0.25, 0.1906, 0.2198], ["O", "4e", 0.25, 0.5729, 0.5075], ["O", "4e", 0.25, 0.6904, 0.451], ["O", "4f", 0.0003, 0.25, 0.3854], ["O", "8g", 0.0002, 0.0944, 0.2959], ["O", "8g", 0.0001, 0.6124, 0.3212]], "relaxed_in": "r²SCAN", "starting_structure": "a calculated one from the Materials Project"}, "ground_state": {"method": "r²SCAN", "program": "dft", "energy_above_hull_meV_per_atom": 20, "magnetic_order": "none"}, "notes_on_the_results": {"notes": ["Without the coupling, neither edge is a threefold level that lies clear of the other bands, so no split-off energy is given.", "The remaining notes are on the crystal's structure and ground state.", "The crystal lies 20 meV per atom above another structure of this formula, a measured one (COD 9005017) in space group P3_221."]}, "run_times": {"this_property": ["r²SCAN+SOC single point with band energies (72 atoms, 8 k-points, with a search for the band edges over many further k-points): 90 s on 16 vCPUs (Intel Xeon)."]}}